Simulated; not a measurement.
{"formula": "La3AgAu3", "space_group": "Imm2", "property": "orbital make-up of the electronic states", "method": {"name": "r²SCAN, with Löwdin's projections of the states", "program": "our DFT code", "known_error": "In our tests on 61 crystals, our DFT code and VASP agreed within 0.05 eV on a centre and 1 point on a share nine times in ten, but another choice of orbitals often changes a share by 10 to 60% of itself, and typically moves a centre by 0.1 eV, or by 0.3 for an early metal's d and 0.7 for a metal's p."}, "notes": ["Our DFT code projects the states on free atoms' orbitals, made orthogonal by Löwdin's method, and our own script averages over energy, so counts and shares are approximate.", "A shell's centre is the mean energy of the middle 80% of its filled states, over all its element's atoms, and its marks are the means around their 10% and 90% points. Its count includes its share of the bonds, so a formally empty shell has one too.", "Energies are from the Fermi level, and states are counted down to −12 eV, or −17 for La 5d. A shell may have gaps between its marks, so its centre is a mean and needn't be a level. Weight in a distant band can pull a mark far out, and the centre too.", "Densities of states are of both spins, and are converged to about 5%, except beside narrow peaks and in dips. Those at the Fermi level are averaged over about 0.1 eV, so beside a steep edge they take in its tail.", "The rest of the states lies in shells that aren't named, such as most elements' outer s, or in no orbital, as between the atoms. Most metals' empty p shells aren't projected on, so their neighbours' counts and shares take in part of that weight.", "The d shell of La is wide enough to take in part of the neighbours' states, so its weight in the filled states and at the Fermi level can be too high.", "The f shell of La is empty in the free atom, so its count is mixed in from other states, and its weight in the filled states and at the Fermi level depends much on the projection.", "These states are calculated without spin–orbit coupling, which would split Au 5d."], "structure": {"cell": {"a": 4.035, "b": 4.509, "c": 20.686}, "sites": [["La", "2a", 0, 0, 0], ["La", "2a", 0, 0, 0.3654], ["La", "2b", 0, 0.5, 0.175], ["Ag", "2b", 0, 0.5, 0.7475], ["Au", "2a", 0, 0, 0.5258], ["Au", "2a", 0, 0, 0.8342], ["Au", "2b", 0, 0.5, 0.6166]], "relaxed_in": "r²SCAN", "starting_structure": "a calculated one from the Alexandria database"}, "values": {"filled_shells": {"La 5d": {"electrons_per_atom": 2.2, "centre_eV": -2.29, "lower_mark_eV": -5.6, "upper_mark_eV": -0.2}, "La 4f": {"electrons_per_atom": 0.2, "centre_eV": -2.29, "lower_mark_eV": -5.5, "upper_mark_eV": -0.2}, "Ag 4d": {"electrons_per_atom": 9.7, "centre_eV": -5.2, "lower_mark_eV": -6.1, "upper_mark_eV": -4.1}, "Au 5d": {"electrons_per_atom": 9.5, "centre_eV": -5.0, "lower_mark_eV": -5.9, "upper_mark_eV": -4.1}}, "states_at_the_fermi_level_per_eV_per_atom": 0.7, "mean_states_per_eV_per_atom_in_ranges_from_the_fermi_level": {"−1.5 to 0 eV": 0.5, "−0.3 to 0 eV": 0.71, "0 to 0.3 eV": 0.66, "0 to 1.5 eV": 1.13}, "shares_at_the_fermi_level_percent": {"La 5d": 64, "La 4f": 7, "Au 5d": 3, "Ag 4d": 1, "the rest": 25}, "states_at_the_fermi_level_per_eV_per_atom_of_its_element": {"La 5d": 1.06, "La 4f": 0.12, "Ag 4d": 0.028, "Au 5d": 0.043}}, "ground_state": {"method": "r²SCAN", "program": "our DFT code", "energy_above_hull_meV_per_atom": 36, "magnetic_order": "none"}, "notes_on_the_results": {"notes": ["Within 1.5 eV of the Fermi level the density of states, per eV and atom and averaged over about 0.1 eV, is highest (2.58) at the upper end of that range. Within 1.5 eV of the Fermi level it is lowest (0.22) at −1.10 eV."]}, "run_times": {"this_property": ["Our DFT code, r²SCAN single point with density of states (7 atoms, 9×9×9 k-mesh, 17×17×17 k-mesh for the density of states): 95 s on 16 vCPUs (AMD EPYC)."]}}